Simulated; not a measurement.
{"series": "a molecule that passivates one dangling bond and frees an H atom (at H121, a dangling bond on Si, backed by three Si (a centre of the Pb family)) in a stack of SiO₂ on strained Si₀.₇₅Ge₀.₂₅(110), by the molecule", "what_changes": "the molecule", "about": "These values are gathered from the members' own records, and the series may have further members that aren't given here. A pair of members is compared in the methods that have both. The methods disagree on it if two put it in opposite orders, each by more than any stated margin, and it's otherwise too close to tell if one is within that margin. Signs are counted likewise. A percentage is null where the mean size is within the margin. Agreement between methods doesn't show that they're right.", "quantities": [{"quantity": "the barrier from the start, in eV", "methods_and_checks": ["Plane-wave PAW DFT, with waves that fade out about a cutoff of 510 eV and end at 561, the one k-point (¼, ¼, ¼) and 0.01 eV of Gaussian smearing. A learned potential proposed each route, and r²SCAN and HSE06 each relaxed its ends and its elastic band, unless a member's note says otherwise. The other hybrids are single points on HSE06's path, and the other functionals on r²SCAN's. Each member has its own lowest route, so the partner atoms can differ, as well as what the series changes. A route has a start and an end. Each is this route's own local minimum, with the reactants or the products side by side, and their lowest form can lie well under it. A site alone was relaxed once from the clean stack's structure, with no search for lower forms. Against 10 measured activation energies of H₂'s reaction with dangling bonds and of the H's loss, with zero-point terms, HSE06 was 0.35 eV off on average (16% of their size). That missed our marks, but beat predicting no change between like cases. The others' mean misses were: HISS 0.36 eV (17%), r²SCAN 0.39 eV (18%). At the Si and Ge of a channel, its barriers counted from H₂ in the gas were on average 0.33 eV too low (21%), and its energies to free an H atom 0.48 eV too high (18%). Some of the measured barriers count from H₂ dissolved in the oxide, which could move that first error by 0.1 eV (6%) either way. Those are all in Si, SiGe, SiC or SiO₂, and no other material's, passivant's or step's energy was checked."], "members": [{"member": "HCl", "note": "In HSE06 and r²SCAN the H that is given off ends bonded to Si112, and not as a free atom.", "HSE06": 0.27, "HISS": 0.31, "LC-ωPBE": 0.38, "r²SCAN": 0.18, "r²SCAN+rVV10": 0.18, "RPBE": 0.21}, {"member": "HF", "note": "In HSE06 and r²SCAN the H that is given off ends bonded to Si99, and not as a free atom.", "HSE06": 1.06, "HISS": 1.19, "LC-ωPBE": 1.21, "r²SCAN": 1.03, "r²SCAN+rVV10": 1.03, "RPBE": 0.91}, {"member": "H₂", "note": "In HSE06 and r²SCAN the H that is given off ends bonded to Si109, and not as a free atom. In r²SCAN another route's start, with the reactants placed otherwise, lies 0.21 eV under this one's, so the barrier from there is that much higher. In r²SCAN another route's end, with the products placed otherwise, lies 0.31 eV under this one's, so the barrier from there is that much higher.", "HSE06": 0.89, "HISS": 1.08, "LC-ωPBE": 1.18, "r²SCAN": 0.82, "r²SCAN+rVV10": 0.82, "RPBE": 0.72}], "agreement": {"margin": 0.05, "all methods": {"on_each_member's_sign": {"agree": 3, "disagree": 0}, "on_each_pair's_order": {"agree": 2, "disagree": 0, "too_close_to_tell": 1}}, "HISS against HSE06": {"on_each_member's_sign": {"agree": 3, "disagree": 0}, "on_each_pair's_order": {"agree": 3, "disagree": 0}, "mean_difference": 0.12, "mean_absolute_difference_as_percent_of_the_mean_size": 16.2, "mean_absolute_difference_in_changes_between_members_as_percent_of_their_mean_size": 19.0}, "LC-ωPBE against HSE06": {"on_each_member's_sign": {"agree": 3, "disagree": 0}, "on_each_pair's_order": {"agree": 2, "disagree": 0, "too_close_to_tell": 1}, "mean_difference": 0.183, "mean_absolute_difference_as_percent_of_the_mean_size": 24.8, "mean_absolute_difference_in_changes_between_members_as_percent_of_their_mean_size": 22.8}, "r²SCAN against HSE06": {"on_each_member's_sign": {"agree": 3, "disagree": 0}, "on_each_pair's_order": {"agree": 3, "disagree": 0}, "mean_difference": -0.0633, "mean_absolute_difference_as_percent_of_the_mean_size": 8.6, "mean_absolute_difference_in_changes_between_members_as_percent_of_their_mean_size": 7.6}, "r²SCAN+rVV10 against HSE06": {"on_each_member's_sign": {"agree": 3, "disagree": 0}, "on_each_pair's_order": {"agree": 3, "disagree": 0}, "mean_difference": -0.0633, "mean_absolute_difference_as_percent_of_the_mean_size": 8.6, "mean_absolute_difference_in_changes_between_members_as_percent_of_their_mean_size": 7.6}, "RPBE against HSE06": {"on_each_member's_sign": {"agree": 3, "disagree": 0}, "on_each_pair's_order": {"agree": 3, "disagree": 0}, "mean_difference": -0.127, "mean_absolute_difference_as_percent_of_the_mean_size": 17.1, "mean_absolute_difference_in_changes_between_members_as_percent_of_their_mean_size": 13.9}}}, {"quantity": "the top's height over the separated reactants, with the site neutral, any molecule in the gas and any carrier at the band edge of Si₀.₇₅Ge₀.₂₅, in eV", "methods_and_checks": ["Plane-wave PAW DFT, with waves that fade out about a cutoff of 510 eV and end at 561, the one k-point (¼, ¼, ¼) and 0.01 eV of Gaussian smearing. A learned potential proposed each route, and r²SCAN and HSE06 each relaxed its ends and its elastic band, unless a member's note says otherwise. The other hybrids are single points on HSE06's path, and the other functionals on r²SCAN's. Each member has its own lowest route, so the partner atoms can differ, as well as what the series changes. A route has a start and an end. Each is this route's own local minimum, with the reactants or the products side by side, and their lowest form can lie well under it. A site alone was relaxed once from the clean stack's structure, with no search for lower forms. Against 10 measured activation energies of H₂'s reaction with dangling bonds and of the H's loss, with zero-point terms, HSE06 was 0.35 eV off on average (16% of their size). That missed our marks, but beat predicting no change between like cases. The others' mean misses were: HISS 0.36 eV (17%), r²SCAN 0.39 eV (18%). At the Si and Ge of a channel, its barriers counted from H₂ in the gas were on average 0.33 eV too low (21%), and its energies to free an H atom 0.48 eV too high (18%). Some of the measured barriers count from H₂ dissolved in the oxide, which could move that first error by 0.1 eV (6%) either way. Those are all in Si, SiGe, SiC or SiO₂, and no other material's, passivant's or step's energy was checked."], "members": [{"member": "HCl", "note": "In HSE06 and r²SCAN the H that is given off ends bonded to Si112, and not as a free atom.", "HSE06": 1.38, "HISS": 1.38, "LC-ωPBE": 1.51, "r²SCAN": 1.04, "r²SCAN+rVV10": 0.74, "RPBE": 1.85}, {"member": "HF", "note": "In HSE06 and r²SCAN the H that is given off ends bonded to Si99, and not as a free atom.", "HSE06": 1.17, "HISS": 1.29, "LC-ωPBE": 1.36, "r²SCAN": 0.95, "r²SCAN+rVV10": 0.8, "RPBE": 1.32}, {"member": "H₂", "note": "In HSE06 and r²SCAN the H that is given off ends bonded to Si109, and not as a free atom. In r²SCAN another route's start, with the reactants placed otherwise, lies 0.21 eV under this one's, so the barrier from there is that much higher. In r²SCAN another route's end, with the products placed otherwise, lies 0.31 eV under this one's, so the barrier from there is that much higher.", "HSE06": 1.19, "HISS": 1.35, "LC-ωPBE": 1.5, "r²SCAN": 1.06, "r²SCAN+rVV10": 0.96, "RPBE": 1.24}, {"member": "H₂O", "note": "In HSE06 and r²SCAN the step between the relaxed ends differs from its name, as Si110–O232 is bonded at both ends. In HSE06 and r²SCAN the H that is given off ends bonded to Si109, and not as a free atom.", "HSE06": 0.91, "HISS": 1.06, "LC-ωPBE": 1.11, "r²SCAN": 0.63, "r²SCAN+rVV10": 0.43, "RPBE": 1.13}, {"member": "H₂S", "note": "In HSE06 and r²SCAN the step between the relaxed ends differs from its name, as Si110–S232 is bonded at both ends. In HSE06 and r²SCAN the H that is given off ends bonded to Si109, and not as a free atom. In r²SCAN another route's end, with the products placed otherwise, lies 0.41 eV under this one's, so the barrier from there is that much higher.", "HSE06": 1.2, "HISS": 1.31, "LC-ωPBE": 1.5, "r²SCAN": 0.91, "r²SCAN+rVV10": 0.57, "RPBE": 1.65}, {"member": "NH₃", "note": "In HSE06 and r²SCAN the step between the relaxed ends differs from its name, as Si110–N232 is bonded at both ends. In HSE06 and r²SCAN the H that is given off ends bonded to Si100, and not as a free atom. In r²SCAN another route's end, with the products placed otherwise, lies 0.14 eV under this one's, so the barrier from there is that much higher.", "HSE06": 1.01, "HISS": 1.13, "LC-ωPBE": 1.2, "r²SCAN": 0.74, "r²SCAN+rVV10": 0.5, "RPBE": 1.32}], "agreement": {"margin": 0.05, "all methods": {"on_each_member's_sign": {"agree": 6, "disagree": 0}, "on_each_pair's_order": {"agree": 7, "disagree": 6, "too_close_to_tell": 2}}, "HISS against HSE06": {"on_each_member's_sign": {"agree": 6, "disagree": 0}, "on_each_pair's_order": {"agree": 11, "disagree": 0, "too_close_to_tell": 4}, "mean_difference": 0.11, "mean_absolute_difference_as_percent_of_the_mean_size": 9.6, "mean_absolute_difference_in_changes_between_members_as_percent_of_their_mean_size": 31.3}, "LC-ωPBE against HSE06": {"on_each_member's_sign": {"agree": 6, "disagree": 0}, "on_each_pair's_order": {"agree": 10, "disagree": 0, "too_close_to_tell": 5}, "mean_difference": 0.22, "mean_absolute_difference_as_percent_of_the_mean_size": 19.2, "mean_absolute_difference_in_changes_between_members_as_percent_of_their_mean_size": 42.2}, "r²SCAN against HSE06": {"on_each_member's_sign": {"agree": 6, "disagree": 0}, "on_each_pair's_order": {"agree": 11, "disagree": 0, "too_close_to_tell": 4}, "mean_difference": -0.255, "mean_absolute_difference_as_percent_of_the_mean_size": 22.3, "mean_absolute_difference_in_changes_between_members_as_percent_of_their_mean_size": 43.2}, "r²SCAN+rVV10 against HSE06": {"on_each_member's_sign": {"agree": 6, "disagree": 0}, "on_each_pair's_order": {"agree": 10, "disagree": 2, "too_close_to_tell": 3}, "mean_difference": -0.477, "mean_absolute_difference_as_percent_of_the_mean_size": 41.7, "mean_absolute_difference_in_changes_between_members_as_percent_of_their_mean_size": 97.3}, "RPBE against HSE06": {"on_each_member's_sign": {"agree": 6, "disagree": 0}, "on_each_pair's_order": {"agree": 10, "disagree": 1, "too_close_to_tell": 4}, "mean_difference": 0.275, "mean_absolute_difference_as_percent_of_the_mean_size": 24.1, "mean_absolute_difference_in_changes_between_members_as_percent_of_their_mean_size": 105.1}}}, {"quantity": "the reaction energy between the separated reactants and products, in eV", "methods_and_checks": ["Plane-wave PAW DFT, with waves that fade out about a cutoff of 510 eV and end at 561, the one k-point (¼, ¼, ¼) and 0.01 eV of Gaussian smearing. A learned potential proposed each route, and r²SCAN and HSE06 each relaxed its ends and its elastic band, unless a member's note says otherwise. The other hybrids are single points on HSE06's path, and the other functionals on r²SCAN's. Each member has its own lowest route, so the partner atoms can differ, as well as what the series changes. A route has a start and an end. Each is this route's own local minimum, with the reactants or the products side by side, and their lowest form can lie well under it. A site alone was relaxed once from the clean stack's structure, with no search for lower forms. Against 10 measured activation energies of H₂'s reaction with dangling bonds and of the H's loss, with zero-point terms, HSE06 was 0.35 eV off on average (16% of their size). That missed our marks, but beat predicting no change between like cases. The others' mean misses were: HISS 0.36 eV (17%), r²SCAN 0.39 eV (18%). At the Si and Ge of a channel, its barriers counted from H₂ in the gas were on average 0.33 eV too low (21%), and its energies to free an H atom 0.48 eV too high (18%). Some of the measured barriers count from H₂ dissolved in the oxide, which could move that first error by 0.1 eV (6%) either way. Those are all in Si, SiGe, SiC or SiO₂, and no other material's, passivant's or step's energy was checked."], "members": [{"member": "HCl", "note": "In HSE06 and r²SCAN the H that is given off ends bonded to Si112, and not as a free atom.", "HSE06": 0.83, "HISS": 0.71, "LC-ωPBE": 0.68, "r²SCAN": 0.72, "r²SCAN+rVV10": 0.5, "RPBE": 1.33}, {"member": "HF", "note": "In HSE06 and r²SCAN the H that is given off ends bonded to Si99, and not as a free atom.", "HSE06": 0.33, "HISS": 0.23, "LC-ωPBE": 0.18, "r²SCAN": 0.26, "r²SCAN+rVV10": 0.18, "RPBE": 0.55}, {"member": "H₂", "note": "In HSE06 and r²SCAN the H that is given off ends bonded to Si109, and not as a free atom. In r²SCAN another route's start, with the reactants placed otherwise, lies 0.21 eV under this one's, so the barrier from there is that much higher. In r²SCAN another route's end, with the products placed otherwise, lies 0.31 eV under this one's, so the barrier from there is that much higher.", "HSE06": 1.1, "HISS": 1.03, "LC-ωPBE": 0.96, "r²SCAN": 1.23, "r²SCAN+rVV10": 1.2, "RPBE": 1.31}], "agreement": {"margin": 0.05, "all methods": {"on_each_member's_sign": {"agree": 3, "disagree": 0}, "on_each_pair's_order": {"agree": 2, "disagree": 0, "too_close_to_tell": 1}}, "HISS against HSE06": {"on_each_member's_sign": {"agree": 3, "disagree": 0}, "on_each_pair's_order": {"agree": 3, "disagree": 0}, "mean_difference": -0.0967, "mean_absolute_difference_as_percent_of_the_mean_size": 12.8, "mean_absolute_difference_in_changes_between_members_as_percent_of_their_mean_size": 6.5}, "LC-ωPBE against HSE06": {"on_each_member's_sign": {"agree": 3, "disagree": 0}, "on_each_pair's_order": {"agree": 3, "disagree": 0}, "mean_difference": -0.147, "mean_absolute_difference_as_percent_of_the_mean_size": 19.5, "mean_absolute_difference_in_changes_between_members_as_percent_of_their_mean_size": 1.3}, "r²SCAN against HSE06": {"on_each_member's_sign": {"agree": 3, "disagree": 0}, "on_each_pair's_order": {"agree": 3, "disagree": 0}, "mean_difference": -0.0167, "mean_absolute_difference_as_percent_of_the_mean_size": 13.7, "mean_absolute_difference_in_changes_between_members_as_percent_of_their_mean_size": 31.2}, "r²SCAN+rVV10 against HSE06": {"on_each_member's_sign": {"agree": 3, "disagree": 0}, "on_each_pair's_order": {"agree": 3, "disagree": 0}, "mean_difference": -0.127, "mean_absolute_difference_as_percent_of_the_mean_size": 25.7, "mean_absolute_difference_in_changes_between_members_as_percent_of_their_mean_size": 55.8}, "RPBE against HSE06": {"on_each_member's_sign": {"agree": 3, "disagree": 0}, "on_each_pair's_order": {"agree": 2, "disagree": 0, "too_close_to_tell": 1}, "mean_difference": 0.31, "mean_absolute_difference_as_percent_of_the_mean_size": 41.2, "mean_absolute_difference_in_changes_between_members_as_percent_of_their_mean_size": 37.7}}}, {"quantity": "the reverse barrier, in eV", "methods_and_checks": ["Plane-wave PAW DFT, with waves that fade out about a cutoff of 510 eV and end at 561, the one k-point (¼, ¼, ¼) and 0.01 eV of Gaussian smearing. A learned potential proposed each route, and r²SCAN and HSE06 each relaxed its ends and its elastic band, unless a member's note says otherwise. The other hybrids are single points on HSE06's path, and the other functionals on r²SCAN's. Each member has its own lowest route, so the partner atoms can differ, as well as what the series changes. A route has a start and an end. Each is this route's own local minimum, with the reactants or the products side by side, and their lowest form can lie well under it. A site alone was relaxed once from the clean stack's structure, with no search for lower forms. Against 10 measured activation energies of H₂'s reaction with dangling bonds and of the H's loss, with zero-point terms, HSE06 was 0.35 eV off on average (16% of their size). That missed our marks, but beat predicting no change between like cases. The others' mean misses were: HISS 0.36 eV (17%), r²SCAN 0.39 eV (18%). At the Si and Ge of a channel, its barriers counted from H₂ in the gas were on average 0.33 eV too low (21%), and its energies to free an H atom 0.48 eV too high (18%). Some of the measured barriers count from H₂ dissolved in the oxide, which could move that first error by 0.1 eV (6%) either way. Those are all in Si, SiGe, SiC or SiO₂, and no other material's, passivant's or step's energy was checked."], "members": [{"member": "HF", "note": "In HSE06 and r²SCAN the H that is given off ends bonded to Si99, and not as a free atom.", "HSE06": 1.15, "HISS": 1.25, "LC-ωPBE": 1.26, "r²SCAN": 1.2, "r²SCAN+rVV10": 1.17, "RPBE": 1.1}, {"member": "H₂", "note": "In HSE06 and r²SCAN the H that is given off ends bonded to Si109, and not as a free atom. In r²SCAN another route's start, with the reactants placed otherwise, lies 0.21 eV under this one's, so the barrier from there is that much higher. In r²SCAN another route's end, with the products placed otherwise, lies 0.31 eV under this one's, so the barrier from there is that much higher.", "HSE06": 0.74, "HISS": 0.92, "LC-ωPBE": 1.09, "r²SCAN": 0.66, "r²SCAN+rVV10": 0.65, "RPBE": 0.54}, {"member": "H₂O", "note": "In HSE06 and r²SCAN the step between the relaxed ends differs from its name, as Si110–O232 is bonded at both ends. In HSE06 and r²SCAN the H that is given off ends bonded to Si109, and not as a free atom.", "HSE06": 0.75, "HISS": 0.96, "LC-ωPBE": 1.02, "r²SCAN": 0.77, "r²SCAN+rVV10": 0.75, "RPBE": 0.58}, {"member": "H₂S", "note": "In HSE06 and r²SCAN the step between the relaxed ends differs from its name, as Si110–S232 is bonded at both ends. In HSE06 and r²SCAN the H that is given off ends bonded to Si109, and not as a free atom. In r²SCAN another route's end, with the products placed otherwise, lies 0.41 eV under this one's, so the barrier from there is that much higher.", "HSE06": 0.49, "HISS": 0.66, "LC-ωPBE": 0.86, "r²SCAN": 0.5, "r²SCAN+rVV10": 0.49, "RPBE": 0.33}, {"member": "NH₃", "note": "In HSE06 and r²SCAN the step between the relaxed ends differs from its name, as Si110–N232 is bonded at both ends. In HSE06 and r²SCAN the H that is given off ends bonded to Si100, and not as a free atom. In r²SCAN another route's end, with the products placed otherwise, lies 0.14 eV under this one's, so the barrier from there is that much higher.", "HSE06": 0.21, "HISS": 0.31, "LC-ωPBE": 0.33, "r²SCAN": 0.23, "r²SCAN+rVV10": 0.21, "RPBE": 0.16}], "agreement": {"margin": 0.05, "all methods": {"on_each_member's_sign": {"agree": 5, "disagree": 0}, "on_each_pair's_order": {"agree": 9, "disagree": 1}}, "HISS against HSE06": {"on_each_member's_sign": {"agree": 5, "disagree": 0}, "on_each_pair's_order": {"agree": 9, "disagree": 0, "too_close_to_tell": 1}, "mean_difference": 0.152, "mean_absolute_difference_as_percent_of_the_mean_size": 22.8, "mean_absolute_difference_in_changes_between_members_as_percent_of_their_mean_size": 14.0}, "LC-ωPBE against HSE06": {"on_each_member's_sign": {"agree": 5, "disagree": 0}, "on_each_pair's_order": {"agree": 9, "disagree": 0, "too_close_to_tell": 1}, "mean_difference": 0.244, "mean_absolute_difference_as_percent_of_the_mean_size": 36.5, "mean_absolute_difference_in_changes_between_members_as_percent_of_their_mean_size": 35.0}, "r²SCAN against HSE06": {"on_each_member's_sign": {"agree": 5, "disagree": 0}, "on_each_pair's_order": {"agree": 9, "disagree": 0, "too_close_to_tell": 1}, "mean_difference": 0.004, "mean_absolute_difference_as_percent_of_the_mean_size": 5.4, "mean_absolute_difference_in_changes_between_members_as_percent_of_their_mean_size": 12.6}, "r²SCAN+rVV10 against HSE06": {"on_each_member's_sign": {"agree": 5, "disagree": 0}, "on_each_pair's_order": {"agree": 9, "disagree": 0, "too_close_to_tell": 1}, "mean_difference": -0.014, "mean_absolute_difference_as_percent_of_the_mean_size": 3.3, "mean_absolute_difference_in_changes_between_members_as_percent_of_their_mean_size": 10.3}, "RPBE against HSE06": {"on_each_member's_sign": {"agree": 5, "disagree": 0}, "on_each_pair's_order": {"agree": 9, "disagree": 0, "too_close_to_tell": 1}, "mean_difference": -0.126, "mean_absolute_difference_as_percent_of_the_mean_size": 18.9, "mean_absolute_difference_in_changes_between_members_as_percent_of_their_mean_size": 19.6}}}, {"quantity": "the reaction energy, in eV", "methods_and_checks": ["Plane-wave PAW DFT, with waves that fade out about a cutoff of 510 eV and end at 561, the one k-point (¼, ¼, ¼) and 0.01 eV of Gaussian smearing. A learned potential proposed each route, and r²SCAN and HSE06 each relaxed its ends and its elastic band, unless a member's note says otherwise. The other hybrids are single points on HSE06's path, and the other functionals on r²SCAN's. Each member has its own lowest route, so the partner atoms can differ, as well as what the series changes. A route has a start and an end. Each is this route's own local minimum, with the reactants or the products side by side, and their lowest form can lie well under it. A site alone was relaxed once from the clean stack's structure, with no search for lower forms. Against 10 measured activation energies of H₂'s reaction with dangling bonds and of the H's loss, with zero-point terms, HSE06 was 0.35 eV off on average (16% of their size). That missed our marks, but beat predicting no change between like cases. The others' mean misses were: HISS 0.36 eV (17%), r²SCAN 0.39 eV (18%). At the Si and Ge of a channel, its barriers counted from H₂ in the gas were on average 0.33 eV too low (21%), and its energies to free an H atom 0.48 eV too high (18%). Some of the measured barriers count from H₂ dissolved in the oxide, which could move that first error by 0.1 eV (6%) either way. Those are all in Si, SiGe, SiC or SiO₂, and no other material's, passivant's or step's energy was checked."], "members": [{"member": "HF", "note": "In HSE06 and r²SCAN the H that is given off ends bonded to Si99, and not as a free atom.", "HSE06": -0.09, "HISS": -0.06, "LC-ωPBE": -0.04, "r²SCAN": -0.17, "r²SCAN+rVV10": -0.14, "RPBE": -0.19}, {"member": "H₂", "note": "In HSE06 and r²SCAN the H that is given off ends bonded to Si109, and not as a free atom. In r²SCAN another route's start, with the reactants placed otherwise, lies 0.21 eV under this one's, so the barrier from there is that much higher. In r²SCAN another route's end, with the products placed otherwise, lies 0.31 eV under this one's, so the barrier from there is that much higher.", "HSE06": 0.15, "HISS": 0.16, "LC-ωPBE": 0.09, "r²SCAN": 0.16, "r²SCAN+rVV10": 0.17, "RPBE": 0.18}], "agreement": {"margin": 0.05, "all methods": {"on_each_member's_sign": {"agree": 1, "disagree": 0, "too_close_to_tell": 1}, "on_each_pair's_order": {"agree": 1, "disagree": 0}}, "HISS against HSE06": {"on_each_member's_sign": {"agree": 2, "disagree": 0}, "on_each_pair's_order": {"agree": 1, "disagree": 0}, "mean_difference": 0.02, "mean_absolute_difference_as_percent_of_the_mean_size": 16.7, "mean_absolute_difference_in_changes_between_members_as_percent_of_their_mean_size": 8.3}, "LC-ωPBE against HSE06": {"on_each_member's_sign": {"agree": 1, "disagree": 0, "too_close_to_tell": 1}, "on_each_pair's_order": {"agree": 1, "disagree": 0}, "mean_difference": -0.005, "mean_absolute_difference_as_percent_of_the_mean_size": 45.8, "mean_absolute_difference_in_changes_between_members_as_percent_of_their_mean_size": 45.8}, "r²SCAN against HSE06": {"on_each_member's_sign": {"agree": 2, "disagree": 0}, "on_each_pair's_order": {"agree": 1, "disagree": 0}, "mean_difference": -0.035, "mean_absolute_difference_as_percent_of_the_mean_size": 37.5, "mean_absolute_difference_in_changes_between_members_as_percent_of_their_mean_size": 37.5}, "r²SCAN+rVV10 against HSE06": {"on_each_member's_sign": {"agree": 2, "disagree": 0}, "on_each_pair's_order": {"agree": 1, "disagree": 0}, "mean_difference": -0.015, "mean_absolute_difference_as_percent_of_the_mean_size": 29.2, "mean_absolute_difference_in_changes_between_members_as_percent_of_their_mean_size": 29.2}, "RPBE against HSE06": {"on_each_member's_sign": {"agree": 2, "disagree": 0}, "on_each_pair's_order": {"agree": 1, "disagree": 0}, "mean_difference": -0.035, "mean_absolute_difference_as_percent_of_the_mean_size": 54.2, "mean_absolute_difference_in_changes_between_members_as_percent_of_their_mean_size": 54.2}}}]}